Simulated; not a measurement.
{"formula": "NbVIrPt", "space_group": "Pmmm", "property": "Mössbauer parameters", "of": {"nucleus": "193Ir"}, "method": {"name": "r²SCAN", "program": "dft", "known_error": "These runs use the DFT code's usual PAW data, as the ground state did."}, "notes": ["The hyperfine field rests on the calculated magnetic order, leaves out its orbital and dipolar parts, which can be as large, and isn't given as a value. It has hardly been tested at this nucleus, and may be several times off.", "Spin–orbit coupling is left out, which can move the gradients at and beside Ir and Pt. In our tests it moved some heavy elements' by next to nothing, and Bi's in Bi₂Se₃ by over half.", "The gradients are those of the magnetic state, whose order, uneven filling of the orbitals or slight distortion can give a site a gradient or an asymmetry that the structure's symmetry forbids."], "caution": "The crystal's structure or ground state is in some doubt; see the notes after the results.", "structure": {"cell": {"a": 3.896, "b": 3.889, "c": 3.975}, "sites": [["Nb", "1a", 0, 0, 0], ["V", "1d", 0.5, 0, 0.5], ["Ir", "1f", 0.5, 0.5, 0], ["Pt", "1g", 0, 0.5, 0.5]], "relaxed_in": "r²SCAN", "starting_structure": "a calculated one from the Alexandria database"}, "values": {"sites": {"Ir": {"isomer_shift_mm_per_s": 1.0, "quadrupole_splitting_mm_per_s": -0.72, "Vzz_1e21_V_per_m2": -4.69, "asymmetry": 0.02, "Vzz_axis": "along b", "contact_hyperfine_field_T": null}}}, "ground_state": {"method": "r²SCAN", "program": "dft", "energy_above_hull_meV_per_atom": 35, "magnetic_order": "antiferromagnetic"}, "notes_on_the_results": {"notes": ["The parameters are for atoms at rest. Velocities are for the γ ray of 73 keV. The splitting has the sign of eQVzz, for the ground level's tabulated quadrupole moment Q of +751 mb (Stone, IAEA, INDC(NDS)-0833, 2021).", "At Ir the calculation gives a contact hyperfine field of zero.", "By Löwdin's projections in the DFT code, Ir's d orbitals hold 7.95 electrons, and dxy + dx²−y² − (dxz + dyz)/2 − dz² is −0.03, with z along the axis of Vzz. These counts move charge from anions to cations, so they compare only between sites with like neighbours, and to about 0.03 electron. A positive imbalance makes Vzz more positive, but uneven p orbitals, which aren't counted, often outweigh it.", "The isomer shift is against Ir metal, from the density at the nucleus by a straight line that is fitted to the measured shifts of 7 sites. So few sites make the known error itself unsure, and five of them are complex ions, which we calculated in salts of our own choice.", "The remaining notes are on the crystal's structure and ground state.", "Only some starts reach its moments, and DFT often gives such a metal moments that the real one lacks, so this one's may not be real."]}, "run_times": {"this_property": ["r²SCAN single point with electric field gradients (8 atoms, 3,328 k-points, spin-polarised): 62 s on 16 vCPUs (Intel Xeon).", "r²SCAN single point with electric field gradients on a coarser k-mesh as a check (8 atoms, 1,408 k-points, spin-polarised): 66 s on 16 vCPUs (Intel Xeon).", "r²SCAN single point (8 atoms, 1,728 k-points, spin-polarised): 80 s on 16 vCPUs (AMD EPYC).", "Together these used 55 vCPU-minutes."]}}